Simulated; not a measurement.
{"formula": "V3Fe", "space_group": "Pm-3n", "property": "phonon-limited electrical resistivity", "method": {"name": "An attempt at harmonic phonons and their coupling to each spin's electrons by linear response in PBEsol, without spin–orbit coupling", "program": "dft", "known_error": "It leaves out magnons and disorder of the spins, and in our tests it gave 0.24 to 0.79 times the measured resistivities of seven magnets that are ordered at 300 K, and Fe's current a polarisation of 21%, against 77% measured in a film (arXiv:2412.20531)."}, "notes": ["It's in PBEsol since we don't run r²SCAN's linear response on magnets.", "The remaining notes are on the crystal's structure and ground state.", "A real form can lie above another if it is made at high pressure or temperature. DFT can also misrank two forms, as r²SCAN puts rutile above anatase, and hcp Co above bcc.", "r²SCAN puts the magnetic metals Cr, Fe and Co too low in energy beside many of their compounds, so one that has been made can seem unstable, most of all where that element is among its competing phases.", "r²SCAN can give a metal moments that are too large, or that the real one lacks, and can choose the wrong order."], "structure": {"cell": {"a": 4.64}, "sites": [["V", "6c", 0.25, 0, 0.5], ["Fe", "2a", 0, 0, 0]], "relaxed_in": "r²SCAN", "starting_structure": "a calculated one from the Materials Project"}, "values": {"resistivity_300K_microohm_cm": null}, "ground_state": {"method": "r²SCAN", "program": "dft", "energy_above_hull_meV_per_atom": 13, "magnetic_order": "antiferromagnetic"}, "notes_on_the_results": {"notes": ["No value is given. PBEsol loses its moments, so the response would be of another state than the ground state's. Either state may be the real one.", "The remaining notes are on the crystal's structure and ground state.", "The crystal lies 13 meV per atom above another structure of this formula, one built by analogy with a form of Mn₃Fe, in space group P4/mmm."]}, "run_times": {"this_property": ["PBEsol single point, 3 runs (16 atoms): from 10 s (8×8×8 k-mesh) to 36 s (8×8×8 k-mesh, spin-polarised) on 4 vCPUs (AMD EPYC), summing to 58 s.", "PBEsol relaxation (16 atoms, 6×6×6 k-mesh, 5 steps): 12 s on 4 vCPUs (AMD EPYC).", "Together these used 4.7 vCPU-minutes."]}}